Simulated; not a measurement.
{"formula": "NaCdAs", "space_group": "Pnma", "property": "effective masses", "method": {"name": "r²SCAN without spin–orbit coupling or phonons, as the bare bands' conductivity masses, averaged over each edge's carriers at 300 K", "program": "The DFT code and BoltzTraP2 26.3.1", "known_error": "Our tests don't cover masses that fail their checks, or that are from a gap under 0.1 eV."}, "notes": ["Carrier masses, by BoltzTraP2 on the DFT code's bands in r²SCAN without spin–orbit coupling, whose gap is 0.09 eV. They are averaged over the carriers in all of a band edge's valleys at 300 K, with one relaxation time. The figures in these notes are only a guide, and aren't given as values."], "caution": "Some of these results are doubtful; see the notes after them.", "structure": {"cell": {"a": 7.549, "b": 4.461, "c": 8.071}, "sites": [["Na", "4c", 0.018, 0.25, 0.1741], ["Cd", "4c", 0.1507, 0.25, 0.5749], ["As", "4c", 0.2782, 0.25, 0.8912]], "relaxed_in": "r²SCAN", "starting_structure": "a measured one from the Crystallography Open Database"}, "values": {"electron_mass_mₑ": null, "hole_mass_mₑ": null}, "ground_state": {"method": "r²SCAN", "program": "dft", "energy_above_hull_meV_per_atom": 0, "magnetic_order": "none"}, "notes_on_the_results": {"notes": ["Electrons, whose edge lies at Γ: 0.022 mₑ along b, 0.027 along a and 0.027 along c, with a harmonic mean of 0.025. Their density-of-states mass, with all bands and valleys, is 0.020 mₑ. At the edge's own wavevector, the next band lies 0.67 eV higher. Among the states within 0.1 eV of the edge, that vertical distance falls to about 0.58 eV.", "Holes, whose edge lies at Γ: 0.54 mₑ along b, 0.63 along a and 0.86 along c, with a harmonic mean of 0.65. Their density-of-states mass, with all bands and valleys, is 1.35 mₑ. Two bands meet at the edge.", "With a gap under 0.1 eV the masses are unsure, since a slight error in the levels could close it, or change a light mass greatly.", "The remaining notes are on the crystal's structure and ground state.", "Learned potentials relaxed some other structures of this formula and put them higher, and DFT didn't calculate them, so one may still be lower.", "In r²SCAN, a gap as narrow as this crystal's is often half the real one, or less."]}, "run_times": {"this_property": ["r²SCAN single point with band energies, 6 runs (12 atoms, 168 k-points): from 9 s (bands at 48 k-points) to 22 s (bands at 320 k-points) on 16 vCPUs (AMD EPYC), summing to 98 s.", "BoltzTraP2, band interpolation and Boltzmann transport (12 atoms, 4 bands, 660 irreducible k-points): 16 s on 4 vCPUs (AMD EPYC).", "Together these used 27 vCPU-minutes."]}}